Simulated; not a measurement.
{"material": "amorphous Si₅₇Mg₄₃ oxide", "nominal_atomic_percent": {"Mg": 16.73, "O": 61.09, "Si": 22.18}, "how_its_cells_were_made": "The learned potential PET-MAD-S 1.6 cooled 6 melts of about 99 atoms (starting temperature 3700 to 4200 K) at 81 to 93 K/ps, with its pressure corrected to DFT's, to 45% of their starting temperature, and then to 300 K in a few ps. VASP, in r²SCAN+rVV10 without spin, then relaxed each glass's atoms and volume at 0 K. Springs kept the hot anions from pairing. So fast a quench leaves more disorder than a real glass has, and the composition may really crystallise or unmix.", "cell": "Number 5 of 6. One cell's values scatter about the glass's.", "atoms_in_the_cell": {"Mg": 16, "O": 60, "Si": 22}, "structure": {"method": "A learned potential's quench, last relaxed in r²SCAN+rVV10 by our DFT code.", "cubic_cell_side_angstrom": 10.641, "positions_angstrom": {"Mg": [[9.29, 0.81, 7.55], [4.17, 8.67, 7.1], [8.33, 6.84, 2.15], [2.57, 2.2, 1.63], [9.77, 6.39, 7.34], [6.22, 4.34, 8.04], [6.2, 1.11, 6.54], [0.67, 9.41, 7.98], [5.66, 4.15, 2.72], [0.13, 6.82, 10.04], [4.64, 6.26, 5.7], [4.17, 1.6, 8.89], [0.78, 10.45, 0.15], [8.18, 3.23, 6.07], [4.2, 0.03, 0.62], [8.41, 3.38, 1.7]], "O": [[9.96, 5.35, 8.95], [7.32, 0.26, 7.94], [5.94, 8.52, 8.36], [9.69, 7.44, 5.52], [5.34, 0.1, 9.65], [2.42, 5.29, 8.41], [0.24, 0.03, 1.91], [4.48, 2.19, 4.53], [6.69, 5.88, 9.42], [7.55, 1.49, 5.19], [8.1, 4.15, 10.51], [6.35, 6.92, 0.92], [4.02, 2.15, 0.2], [8.88, 8.9, 1.83], [8.93, 6.99, 0.27], [5.61, 4.33, 0.63], [0.37, 0.61, 8.72], [1.38, 1.74, 0.18], [3.55, 10.46, 4.84], [8.05, 3.59, 8.01], [9.79, 9.75, 6.76], [0.58, 3.49, 4.23], [9.88, 2.16, 6.21], [5.18, 4.75, 4.57], [7.57, 6.87, 4.12], [8.23, 7.41, 7.84], [7.68, 9.21, 5.04], [2.57, 9.86, 10.32], [1.82, 1.6, 5.8], [10.26, 9.0, 10.03], [4.25, 0.94, 7.04], [3.09, 7.04, 6.54], [5.9, 6.09, 7.16], [10.26, 3.71, 1.84], [5.36, 8.09, 5.49], [8.46, 0.63, 2.8], [6.04, 3.12, 6.46], [9.81, 5.78, 3.44], [4.24, 8.48, 0.84], [10.05, 9.58, 4.12], [2.4, 9.82, 7.07], [1.01, 4.01, 6.67], [5.9, 0.29, 3.57], [2.18, 2.62, 8.5], [6.96, 2.66, 2.85], [1.78, 7.3, 0.35], [0.85, 7.38, 8.06], [8.84, 5.06, 5.83], [3.59, 0.7, 2.37], [3.08, 4.72, 0.29], [3.58, 3.71, 2.52], [10.12, 2.84, 9.36], [3.34, 7.75, 8.95], [7.61, 9.41, 10.2], [7.46, 5.11, 1.97], [1.57, 5.39, 2.55], [5.82, 8.3, 2.98], [4.68, 3.58, 8.92], [3.56, 3.92, 6.42], [4.12, 6.28, 2.29]], "Si": [[6.55, 8.2, 4.46], [4.81, 3.47, 5.47], [7.23, 1.27, 3.64], [9.63, 10.15, 2.67], [2.38, 6.83, 7.95], [4.35, 0.74, 3.77], [0.86, 2.02, 9.36], [9.28, 9.06, 5.43], [8.9, 8.62, 0.15], [0.63, 2.75, 5.69], [2.89, 8.28, 10.47], [9.07, 4.05, 9.18], [2.37, 3.95, 7.53], [5.12, 7.47, 1.77], [6.93, 5.37, 0.37], [2.9, 0.44, 6.21], [6.75, 7.02, 8.18], [3.03, 5.09, 1.91], [6.59, 9.93, 9.04], [4.32, 3.71, 10.48], [8.94, 6.2, 4.76], [0.25, 4.54, 3.01]]}}, "density": {"method": "The volume that VASP's r²SCAN+rVV10 gave after the learned potential's quench.", "known_error": "It was 4% from the measured density (root mean square) in 45 oxide glasses and dense films.", "g_per_cm3": 2.71}, "thermal_conductivity": {"method": "Calculated by the harmonic theory of Allen and Feldman, in r²SCAN+rVV10 without spin, by our plane-wave PAW DFT code. That relaxed the cell's atoms again at its volume, to 0.003 eV/Å, and found its force constants by perturbation theory, at 500 eV and Γ. They were interpolated to 4×4×4 wavevectors, with the long-ranged forces of the Born charges. A mode's diffusivity sums its couplings to the others by the heat flux, and we gave that sum's delta function a Gaussian's standard deviation of 1.5 meV, which is four spacings of the lower half of the modes. The modes have Bose–Einstein statistics, and the structure is frozen at every temperature. Anharmonicity, the long free paths of sound waves, any electrons' heat and a film's interfaces are left out.", "known_error": "It usually reads low, and it failed its check on films. For about 55 bulk oxide glasses at room temperature, it gave a median 0.8 of the measured value, and 0.65 to 1.1 for eight in ten. About a quarter of those were measured as diffusivities, which we multiplied by our own heat capacities. For 19 oxide and nitride films the median was 0.8 too, but that range was 0.5 to 1.6, and it predicted the changes between one laboratory's films no better than assuming none. In–Zn and In–Ga–Zn oxides read 0.45 to 0.75, and no oxide of Hf or Zr could be checked. Other temperatures are nearly unchecked, and the cold values can be much lower still, as Si₃N₄'s was at 100 K.", "at_300_k_w_per_m_k": 1.07, "along_x_y_and_z_at_300_k_w_per_m_k": [1.11, 0.998, 1.12], "by_temperature_w_per_m_k": {"100 K": 0.499, "150 K": 0.727, "200 K": 0.884, "250 K": 0.995, "300 K": 1.07, "400 K": 1.18, "500 K": 1.24, "600 K": 1.28}}, "dielectric_response": {"method": "Perturbation theory in r²SCAN+rVV10 by our DFT code, on a shifted 2×2×2 mesh, with the ions' part from the harmonic modes at Γ. One soft mode can dominate that part in a cell.", "known_error": "These weren't themselves checked against measurements. In 356 oxide cells both constants were a median 2% above those of a method in VASP, whose static constant erred by about 25% against measured oxides. That one was 1.6 to 1.8 times too high for five of nine films with much La or Zr, and only 0.4 to 0.6 of the four highest measured constants, those of Nb₂O₅, SrTa₂O₆, LaLuO₃ and a bismuth borate.", "electronic_dielectric_constant": 2.5, "static_dielectric_constant": 6.27, "mean_born_charges_e": {"Mg": 2.03, "O": -1.7, "Si": 3.16}}, "run_times": ["r²SCAN+rVV10 relaxation, perturbation theory with a field and Allen–Feldman sums in our DFT code (98 atoms): 385 s on 16 vCPUs (AMD EPYC)."]}